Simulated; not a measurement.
{"formula": "CdNiPuO6", "space_group": "C2/c", "property": "orbital make-up of the electronic states", "method": {"name": "r²SCAN+U (U = 2.4 eV on Ni and 1 eV on Pu), with Löwdin's projections of the states", "program": "dft", "known_error": "We haven't tested it with a U on an f shell, and without a U another choice of orbitals often changes a share by 10 to 60% of itself, and typically moves a centre by 0.1 eV, or by 0.3 for an early metal's d and 0.7 for a metal's p."}, "notes": ["The DFT code projects the states on free atoms' orbitals, made orthogonal by Löwdin's method, and our own script averages over energy, so counts and shares are approximate.", "A shell's centre is the mean energy of the middle 80% of its filled states, over all its element's atoms, and its marks are the means around their 10% and 90% points. Its count includes its share of the bonds, so a formally empty shell has one too.", "What a shell has below the lowest energy that is counted, as in the 2s bands of N, O and F, is left out, so its count can be short.", "In our tests against measurement (in arXiv:1505.05245 and arXiv:2007.11150), r²SCAN put the d states of Zn and Cd 1.6 to 3.2 eV too high.", "Energies are from the valence-band top, and states are counted down to −12 eV, or −17 for Cd 4d. A shell may have gaps between its marks, so its centre is a mean and needn't be a level. Weight in a distant band can pull a mark far out, and the centre too.", "The U lowers the filled states of the shell that it acts on and raises the empty ones, so these figures depend on its size.", "In reality the 5f states of Pu are much changed by spin–orbit coupling and by correlation, which are left out, so their figures are only a rough guide.", "The shares of the highest filled and the lowest empty state are means over any states that are degenerate with them. Those within 0.3 eV can differ, since a flatter band nearby can outweigh that state.", "The rest of the states lies in shells that aren't named, such as most elements' outer s, or in no orbital, as between the atoms. Most metals' empty p shells aren't projected on, so their neighbours' counts and shares take in part of that weight.", "The d shell of Pu is wide enough to take in part of the neighbours' states, so its weight in the filled states can be too high.", "The remaining notes are on the crystal's structure and ground state.", "In our tests on oxides, the gap in r²SCAN with a U missed measured ones by 0.5 eV on average, and was about as often too wide as too narrow.", "r²SCAN+U can choose the wrong magnetic order, or give one to a crystal that really has none."], "caution": "The crystal's structure or ground state is in some doubt; see the notes after the results.", "structure": {"cell": {"a": 5.314, "b": 8.714, "c": 9.748, "beta": 91.53}, "sites": [["Cd", "4a", 0, 0, 0], ["Ni", "4e", 0, 0.3237, 0.25], ["Pu", "4e", 0, 0.6611, 0.25], ["O", "8f", 0.1339, 0.4862, 0.3616], ["O", "8f", 0.1664, 0.1847, 0.8638], ["O", "8f", 0.1666, 0.1736, 0.3566]], "relaxed_in": "r²SCAN+U (U = 2.4 eV on Ni and 1 eV on Pu)", "starting_structure": "a calculated one from the Alexandria database"}, "values": {"filled_shells": {"Cd 4d": {"electrons_per_atom": 9.9, "centre_eV": -6.44, "lower_mark_eV": -6.8, "upper_mark_eV": -4.5}, "Ni 3d": {"electrons_per_atom": 8.0, "centre_eV": -3.42, "lower_mark_eV": -5.2, "upper_mark_eV": -1.0}, "Pu 6d": {"electrons_per_atom": 1.6, "centre_eV": -3.96, "lower_mark_eV": -5.9, "upper_mark_eV": -1.9}, "Pu 5f": {"electrons_per_atom": 4.7, "centre_eV": -2.12, "lower_mark_eV": -4.0, "upper_mark_eV": -1.0}, "O 2p": {"electrons_per_atom": 4.6, "centre_eV": -2.66, "lower_mark_eV": -5.2, "upper_mark_eV": -0.5}}, "shares_within_0.3_eV_of_the_valence_band_top_percent": {"O 2p": 74, "Ni 3d": 12, "Pu 5f": 6, "Cd 4d": 3, "the rest": 4}, "shares_within_0.3_eV_of_the_conduction_band_bottom_percent": {"O 2p": 44, "Ni 3d": 30, "Pu 5f": 21, "Pu 6d": 1, "the rest": 4}, "shares_of_the_highest_filled_state_percent": {"O 2p": 72, "Ni 3d": 14, "Pu 5f": 6, "Cd 4d": 2, "Pu 6d": 1, "the rest": 6}, "shares_of_the_lowest_empty_state_percent": {"O 2p": 39, "Ni 3d": 31, "Pu 5f": 22, "Pu 6d": 1, "the rest": 7}}, "ground_state": {"method": "r²SCAN+U", "program": "dft", "energy_above_hull_meV_per_atom": 146, "magnetic_order": "antiferromagnetic"}, "notes_on_the_results": {"notes": ["The remaining notes are on the crystal's structure and ground state.", "The crystal's relaxation began in space group P-31c with 18 atoms in the primitive cell, and didn't keep that symmetry.", "The ground state's moments on plutonium are the spins alone, without the orbital moments that spin–orbit coupling brings. The real moments on plutonium, and their order, may be quite different, or they may vanish.", "The electrons with a U may settle in several states, and this is the lowest that a search found in this cell."]}, "run_times": {"this_property": ["r²SCAN+U single point with density of states (36 atoms, 72 k-points, 462-point k-mesh for the density of states, spin-polarised): 6.1 min on 16 vCPUs (Intel Xeon)."]}}